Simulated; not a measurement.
{"material": "HfN on AlN(0001)", "family": "contacts to nitride semiconductors", "design": {"semiconductor": "AlN", "face": "(0001)", "contact": "HfN"}, "name": "HfN on AlN(0001)", "semiconductor": "AlN", "semiconductor_face": "(0001)", "contact": "HfN", "contact_structure": "rock salt", "contact_space_group": "Fm-3m", "spin": "none, so any magnetic order is left out", "terminating_element": null, "segregated_element": null, "method": "Periodic cells of alternating semiconductor and contact, each with two interfaces and its own orientation of the contact, which takes the strain. The learned potential PET-MAD chose each cell's endings and arrangement. Our DFT code then relaxed all but the semiconductor's middle in r²SCAN (PAW, 480 eV). A barrier joins r²SCAN's Fermi level to the bulk's HSE06 band edges through the electrostatic potential in that middle, with spin–orbit coupling in the valence edge. It is the named face's, and the interface energy is the mean of that face's and the opposite one's. The interface energy is against the bulk semiconductor and the strained contact, whose strain energy is the learned potential's, at the chemical potentials given, which are in the middle of any range that is left free, and against the pure element for any added atoms. That with no reservoir has each cell at the potentials that favour it least, of those that the two crystals allow. A relaxation has settled once its forces are under 0.12 eV/Å and the next step promises under 0.03 eV, or once they are under 0.35 eV/Å and two steps have gained under 0.03 eV.", "check_against_measurements": {"summary": "This method failed its comparison with measurements on such contacts. Against published electron barriers of 13 contacts on GaN and AlN, it was 1.16 eV off (root mean square), though studies of n-type and p-type layers differ by more than that among themselves. Within one study, the difference between two contacts was 1.00 eV off, which is worse than the 0.42 eV of predicting none. AlGaN₂, BN, most compounds and interface energies are unchecked. That comparison came before the search was made to favour stoichiometric faces, and a rerun of most of its cases was still worse than predicting none. The calculated gaps of GaN and AlN are 3.15 and 5.61 eV, against a measured 3.43 (Liu et al., MRS Proceedings) and 6.02 (Physical Review B 82, 075208, 2010). So these values are this method's, and aren't known to be a real contact's.", "properties": {}}, "notes": ["with one cell, the barrier is that of the arrangement found, and another search could give a different one", "on this polar face the barrier is rough, as the potential's slope in the semiconductor's middle is followed in a straight line to the face", "every interface is clean and at 0 K; the search lets the outer 3 to 4 Å of each crystal mix, which for a reactive metal can take up most or all of the contact, as that may be only 11 Å thick", "the search is short and can miss the lowest arrangement, and the barriers have no image lowering or band bending", "the k-mesh is shifted to leave out the zone's centre, so states at a band's very edge aren't sampled; a negative barrier means that the Fermi level lies in the band, and its size is rough", "VASP supplied the band edges' small steps from the k-mesh to the true extrema, and the spin–orbit shift", "the search could add or remove outer atoms, so the element that meets the contact needn't be the one that usually ends this face"], "electron_barrier_eV": 3.06, "hole_barrier_eV": 2.54, "hse06_band_gap_eV": 5.61, "interface_energy_J_per_m2": 0.75, "interface_energy_with_no_reservoir_J_per_m2": 1.27, "values_are": "means over the cells", "cells_without_a_result": 0, "barrier_standard_error_eV": 0.27, "barrier_standard_error_is": "from the 0.27 eV by which such a contact's cells usually scatter", "chemical_potentials_against_the_elements_eV": {"Al": -1.63, "N": -1.63, "Hf": -2.13}, "cells": [{"contact_face": "(111)", "contact_strains_percent": [-2.9, -2.9], "area_angstrom2": 25.1, "formula": "Al27Hf14N42", "electron_barrier_eV": 3.06, "hole_barrier_eV": 2.54, "interface_energy_J_per_m2": 0.75, "rough_electron_barrier_at_the_opposite_face_eV": 0.71, "k_mesh": [6, 6, 1], "largest_force_eV_per_angstrom": 0.058, "relaxation_settled": true, "thickest_mixed_layer_angstrom": 0.0, "contact_atoms": 29, "contact_atoms_over_3.6_angstrom_from_the_semiconductors": 18, "structure_from_the_learned_potential": {"lattice_angstrom": [[0.0, 5.38, 0.0], [-4.659, -2.69, 0.0], [1.554, 0.902, 35.908]], "species": ["Hf", "Hf", "Hf", "N", "N", "N", "Hf", "Hf", "N", "N", "N", "Al", "Al", "Al", "N", "N", "N", "Al", "Al", "Al", "N", "N", "N", "Al", "Al", "Al", "N", "N", "N", "Al", "Al", "Al", "N", "N", "N", "Al", "Al", "Al", "N", "N", "N", "Al", "Al", "Al", "N", "N", "N", "Al", "Al", "Al", "N", "N", "N", "Al", "Al", "Al", "N", "N", "N", "Al", "Al", "Al", "N", "N", "N", "Hf", "Hf", "Hf", "N", "N", "N", "Hf", "Hf", "Hf", "N", "N", "N", "Hf", "Hf", "Hf", "N", "N", "N"], "cartesian_positions_angstrom": [[-3.152, 0.022, -14.512], [-1.514, 2.711, -14.511], [-0.003, 5.327, -14.509], [-1.581, -0.886, -13.186], [-0.002, 1.763, -13.186], [-3.084, 1.803, -13.186], [-1.556, 0.893, -12.012], [-3.108, -1.798, -12.013], [-3.04, -0.04, -10.381], [-1.619, 2.649, -10.379], [-4.659, -2.616, -10.38], [-1.498, 4.449, -9.657], [-4.658, -0.836, -9.658], [-3.16, 1.76, -9.657], [-1.541, 4.475, -7.803], [-4.659, -0.884, -7.803], [-3.118, 1.785, -7.802], [-3.102, -0.004, -7.157], [-1.558, 2.686, -7.157], [-0.0, 0.004, -7.157], [-3.104, -0.002, -5.291], [-0.0, 0.002, -5.291], [-1.556, 2.687, -5.291], [-0.0, 1.793, -4.661], [-1.552, 4.482, -4.661], [-3.107, 1.792, -4.661], [0.0, 1.793, -2.781], [-1.553, 4.483, -2.781], [-3.106, 1.793, -2.781], [-3.106, 0.0, -2.193], [0.0, 0.0, -2.193], [-1.553, 2.69, -2.193], [-3.106, 0.0, -0.294], [0.0, 0.0, -0.294], [-1.553, 2.69, -0.294], [0.0, 1.793, 0.294], [-1.553, 4.483, 0.294], [-3.106, 1.793, 0.294], [0.0, 1.793, 2.193], [-1.553, 4.483, 2.193], [-3.106, 1.793, 2.193], [-3.106, 0.0, 2.781], [0.0, 0.0, 2.781], [-1.553, 2.69, 2.781], [-3.106, 0.0, 4.684], [-0.0, 0.001, 4.684], [-1.553, 2.69, 4.684], [-0.0, 1.794, 5.267], [-1.553, 4.483, 5.267], [-3.106, 1.794, 5.267], [-3.105, 1.795, 7.176], [-4.659, -0.895, 7.176], [-1.553, 4.485, 7.176], [-4.658, 2.692, 7.751], [-1.553, 2.692, 7.751], [-3.106, 0.002, 7.751], [-4.658, -2.688, 9.665], [-1.552, 2.692, 9.665], [-3.105, 0.002, 9.665], [-1.552, 4.485, 10.232], [-3.105, 1.796, 10.232], [-4.658, -0.894, 10.232], [-1.552, -0.894, 12.151], [0.001, 1.796, 12.151], [-3.105, 1.796, 12.151], [-3.105, -1.79, 13.221], [-4.658, 0.9, 13.222], [-1.552, 0.9, 13.222], [-3.106, 0.001, 14.638], [-1.552, 2.692, 14.638], [-0.0, 0.002, 14.638], [-1.555, -0.894, 16.011], [-3.108, 1.796, 16.013], [-0.002, 1.796, 16.011], [-4.657, 0.9, 17.338], [-1.555, 0.9, 17.338], [-3.106, 3.586, 17.338], [-3.108, -0.002, 18.688], [-0.006, 0.004, 18.688], [-1.551, 2.695, 18.688], [-1.554, 4.485, 20.05], [-3.107, 1.796, 20.0], [-4.659, -0.894, 20.05]]}, "structure_relaxed_in_r2scan": {"lattice_angstrom": [[0.0, 5.38, 0.0], [-4.659, -2.69, 0.0], [1.547, 0.904, 35.852]], "species": ["Hf", "Hf", "Hf", "N", "N", "N", "Hf", "Hf", "N", "N", "N", "Al", "Al", "Al", "N", "N", "N", "Al", "Al", "Al", "N", "N", "N", "Al", "Al", "Al", "N", "N", "N", "Al", "Al", "Al", "N", "N", "N", "Al", "Al", "Al", "N", "N", "N", "Al", "Al", "Al", "N", "N", "N", "Al", "Al", "Al", "N", "N", "N", "Al", "Al", "Al", "N", "N", "N", "Al", "Al", "Al", "N", "N", "N", "Hf", "Hf", "Hf", "N", "N", "N", "Hf", "Hf", "Hf", "N", "N", "N", "Hf", "Hf", "Hf", "N", "N", "N"], "cartesian_positions_angstrom": [[-3.164, 0.032, -14.491], [-1.496, 2.727, -14.489], [-0.005, 5.309, -14.489], [-1.579, -0.883, -13.202], [0.002, 1.763, -13.199], [-3.08, 1.805, -13.199], [-1.552, 0.896, -12.024], [-3.105, -1.796, -12.024], [-3.048, -0.034, -10.308], [-1.612, 2.656, -10.311], [-4.659, -2.623, -10.311], [-1.501, 4.452, -9.66], [-4.659, -0.836, -9.66], [-3.159, 1.762, -9.66], [-1.542, 4.476, -7.771], [-4.659, -0.884, -7.77], [-3.117, 1.787, -7.77], [-3.101, -0.003, -7.171], [-1.558, 2.686, -7.17], [-0.0, 0.006, -7.17], [-3.104, -0.002, -5.278], [-0.0, 0.002, -5.278], [-1.555, 2.688, -5.278], [-0.0, 1.794, -4.674], [-1.552, 4.482, -4.674], [-3.107, 1.792, -4.674], [0.0, 1.793, -2.781], [-1.553, 4.483, -2.781], [-3.106, 1.793, -2.781], [-3.106, 0.0, -2.193], [0.0, 0.0, -2.193], [-1.553, 2.69, -2.193], [-3.106, 0.0, -0.294], [0.0, 0.0, -0.294], [-1.553, 2.69, -0.294], [0.0, 1.793, 0.294], [-1.553, 4.483, 0.294], [-3.106, 1.793, 0.294], [0.0, 1.793, 2.193], [-1.553, 4.483, 2.193], [-3.106, 1.793, 2.193], [-3.106, 0.0, 2.781], [0.0, 0.0, 2.781], [-1.553, 2.69, 2.781], [-3.106, 0.001, 4.673], [-0.0, 0.001, 4.673], [-1.553, 2.69, 4.673], [-0.0, 1.794, 5.277], [-1.553, 4.484, 5.277], [-3.106, 1.794, 5.277], [-3.106, 1.794, 7.168], [-4.659, -0.895, 7.168], [-1.553, 4.484, 7.168], [-4.659, 2.691, 7.772], [-1.553, 2.691, 7.772], [-3.106, 0.001, 7.772], [-4.66, -2.688, 9.664], [-1.554, 2.692, 9.664], [-3.107, 0.002, 9.664], [-1.554, 4.485, 10.263], [-3.107, 1.795, 10.262], [-4.66, -0.895, 10.263], [-1.552, -0.894, 12.148], [0.0, 1.795, 12.148], [-3.106, 1.796, 12.148], [-3.102, -1.793, 13.24], [-4.655, 0.897, 13.24], [-1.551, 0.898, 13.233], [-3.105, -0.002, 14.615], [-1.548, 2.694, 14.615], [0.0, 0.002, 14.618], [-1.554, -0.887, 15.986], [-3.096, 1.79, 15.982], [-0.006, 1.793, 15.986], [-4.666, 0.898, 17.321], [-1.55, 0.897, 17.327], [-3.108, 3.596, 17.321], [-3.102, 0.008, 18.64], [-0.001, 0.003, 18.638], [-1.556, 2.686, 18.64], [-1.553, 4.487, 19.989], [-3.106, 1.796, 19.917], [-4.66, -0.894, 19.989]]}}], "notes_on_the_results": {"notes": ["the search could add or remove atoms at the chemical potentials given, as if from a reservoir, and the interface energy includes what that gained; had the two crystals been their only source, with pure elements left over, the same cells would give 1.27 J/m², or less if those elements reacted in turn"]}, "run_times": ["structure search with the learned potential PET-MAD, 2 runs (83 to 193 atoms): 416 to 852 s each on 16 vCPUs (AMD EPYC).", "r²SCAN relaxation in our DFT code (83 atoms): 133 s on 16 vCPUs (Intel Xeon).", "r²SCAN single point in our DFT code (83 atoms): 311 s on 16 vCPUs (Intel Xeon)."]}